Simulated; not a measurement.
{"formula": "Sr3Zn2O4Cl2", "space_group": "I4/mmm", "property": "orbital make-up of the electronic states", "method": {"name": "r²SCAN, with Löwdin's projections of the states", "program": "our DFT code", "known_error": "In our tests on 61 crystals, our DFT code and VASP agreed within 0.05 eV on a centre and 1 point on a share nine times in ten, but another choice of orbitals often changes a share by 10 to 60% of itself, and typically moves a centre by 0.1 eV, or by 0.3 for an early metal's d and 0.7 for a metal's p."}, "notes": ["Our DFT code projects the states on free atoms' orbitals, made orthogonal by Löwdin's method, and our own script averages over energy, so counts and shares are approximate.", "A shell's centre is the mean energy of the middle 80% of its filled states, over all its element's atoms, and its marks are the means around their 10% and 90% points. Its count includes its share of the bonds, so a formally empty shell has one too.", "What a shell has below the lowest energy that is counted, as in the 2s bands of N, O and F, is left out, so its count can be short.", "In our tests against measurement (in arXiv:1505.05245 and arXiv:2007.11150), r²SCAN put the d states of Zn and Cd 1.6 to 3.2 eV too high.", "Energies are from the valence-band top, and states are counted down to −12 eV, or −17 for Zn 3d. A shell may have gaps between its marks, so its centre is a mean and needn't be a level. Weight in a distant band can pull a mark far out, and the centre too.", "The shares of the highest filled and the lowest empty state are means over any states that are degenerate with them. Those within 0.3 eV can differ, since a flatter band nearby can outweigh that state.", "The empty d shell of Sr is projected on for the shares, and not for the counts.", "The d shell of Sr is wide enough to take in part of the neighbours' states, so its weight in the filled states can be too high.", "The remaining notes are on the crystal's structure and ground state.", "The gap of an oxide of Zn, Cd, In or tetravalent Sn in r²SCAN is often half the real one."], "caution": "Some of these results are doubtful; see the notes after them.", "values": {"filled_shells": {"Zn 3d": {"electrons_per_atom": 9.9, "centre_eV": -6.42, "lower_mark_eV": -7.0, "upper_mark_eV": -4.6}, "O 2p": {"electrons_per_atom": 5.4, "centre_eV": -2.96, "lower_mark_eV": -5.9, "upper_mark_eV": -1.7}, "Cl 3p": {"electrons_per_atom": 5.7, "centre_eV": -4.54, "lower_mark_eV": -5.8, "upper_mark_eV": -3.6}}, "shares_within_0.3_eV_of_the_valence_band_top_percent": {"O 2p": 78, "Zn 3d": 20, "the rest": 2}, "shares_within_0.3_eV_of_the_conduction_band_bottom_percent": {"Sr 4d": 19, "O 2p": 11, "Cl 3p": 4, "Zn 3d": 1, "the rest": 64}, "shares_of_the_highest_filled_state_percent": {"O 2p": 79, "Zn 3d": 20, "the rest": 1}, "shares_of_the_lowest_empty_state_percent": {"Sr 4d": 15, "O 2p": 8, "Cl 3p": 4, "Zn 3d": 1, "the rest": 73}}, "structure": {"cell": {"a": 4.052, "c": 22.114}, "sites": [["Sr", "2a", 0, 0, 0], ["Sr", "4e", 0, 0, 0.1498], ["Zn", "4e", 0, 0, 0.4204], ["O", "8g", 0, 0.5, 0.0774], ["Cl", "4e", 0, 0, 0.2981]], "relaxed_in": "r²SCAN", "starting_structure": "a calculated one from the Open Quantum Materials Database"}, "ground_state": {"method": "r²SCAN", "program": "our DFT code", "energy_above_hull_meV_per_atom": 60, "magnetic_order": "none"}, "notes_on_the_results": {"notes": ["The rest of the states lies in shells that aren't named, such as most elements' outer s, or in no orbital, as between the atoms. At the conduction-band bottom it is so large that the named shells are a poor description. Most metals' empty p shells aren't projected on, so their neighbours' counts and shares take in part of that weight."]}, "run_times": {"this_property": ["Our DFT code, r²SCAN single point with density of states, 2 runs (11 atoms, 7×7×7 k-mesh, 14×14×14 k-mesh for the density of states): 18 to 22 s each on 16 vCPUs (Intel Xeon).", "Of these, the runs added for the analysis of the shells (methods run: r²SCAN) used 5.9 vCPU-minutes.", "Of these, the runs added for the analysis of the band edges (methods run: r²SCAN) used 4.8 vCPU-minutes.", "A calculation may also rest on runs that weren't added for it."]}}